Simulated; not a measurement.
{"series": "Zn in place of Sc at the grain boundaries of Al3Sc (L12)", "what_changes": "the boundary", "about": "These values are gathered from the members' own records, and the series may have further members that aren't given here. A pair of members is compared in the methods that have both. The methods disagree on it if two put it in opposite orders, each by more than any stated margin, and it's otherwise too close to tell if one is within that margin. Signs are counted likewise. A percentage is null where the mean size is within the margin. Agreement between methods doesn't show that they're right.", "quantities": [{"quantity": "segregation energy, in eV: the guest's lowest form at the boundary less its lowest in the bulk, so negative where it's bound", "methods_and_checks": ["r²SCAN relaxations, from a learned potential's search, with the other methods as single points on those structures, scaled to their own lattices. They're at 0 K, with one guest in a small periodic cell. A guest is kept to its named sort of site, in the bulk too, though it may prefer another. In our tests on 6 cases in conducting compounds, twice the area moved the lowest segregation energy by 0.03 eV on average (3% of the mean size, and at most 0.05 eV), and the change in the work of separation by 0.02 eV on average (2% of the mean size, and at most 0.03 eV). Harder searches on other potentials found a form over 0.05 eV lower, in the bulk or at the boundary, in 1 of 20 random cases, and on the faces in 1 of 20. The wider cells were of NiAl, RuAl and TiN, the searches were in those, ZrN and TaN, and neither had a silicide or an antisite. Too few measurements could be compared to pass or fail our segregation energies in conducting compounds. Against the only one, a loosely measured free energy in NiAl, r²SCAN bound the guest too strongly, by 438% of the measured size."], "members": [{"member": "Σ5 (210)[001] symmetric tilt boundary", "r²SCAN": -0.98, "PBEsol": -0.85, "RPBE": -0.74}, {"member": "Σ5 (310)[001] symmetric tilt boundary", "r²SCAN": -1.03, "PBEsol": -0.95, "RPBE": -0.87}], "agreement": {"margin": 0.05, "all methods": {"on_each_member's_sign": {"agree": 2, "disagree": 0}, "on_each_pair's_order": {"agree": 0, "disagree": 0, "too_close_to_tell": 1}}, "PBEsol against r²SCAN": {"on_each_member's_sign": {"agree": 2, "disagree": 0}, "on_each_pair's_order": {"agree": 0, "disagree": 0, "too_close_to_tell": 1}, "mean_difference": 0.105, "mean_absolute_difference_as_percent_of_the_mean_size": 10.4, "mean_absolute_difference_in_changes_between_members_as_percent_of_their_mean_size": 100.0}, "RPBE against r²SCAN": {"on_each_member's_sign": {"agree": 2, "disagree": 0}, "on_each_pair's_order": {"agree": 0, "disagree": 0, "too_close_to_tell": 1}, "mean_difference": 0.2, "mean_absolute_difference_as_percent_of_the_mean_size": 19.9, "mean_absolute_difference_in_changes_between_members_as_percent_of_their_mean_size": 160.0}}}, {"quantity": "change in the ideal work of separation, in eV for each guest, when the boundary is parted into two free faces, with the guest in its lowest form on or just under either face", "methods_and_checks": ["r²SCAN relaxations, from a learned potential's search, with the other methods as single points on those structures, scaled to their own lattices. They're at 0 K, with one guest in a small periodic cell. A guest is kept to its named sort of site, in the bulk too, though it may prefer another. In our tests on 6 cases in conducting compounds, twice the area moved the lowest segregation energy by 0.03 eV on average (3% of the mean size, and at most 0.05 eV), and the change in the work of separation by 0.02 eV on average (2% of the mean size, and at most 0.03 eV). Harder searches on other potentials found a form over 0.05 eV lower, in the bulk or at the boundary, in 1 of 20 random cases, and on the faces in 1 of 20. The wider cells were of NiAl, RuAl and TiN, the searches were in those, ZrN and TaN, and neither had a silicide or an antisite. Too few measurements could be compared to pass or fail our changes to cohesion in conducting compounds. r²SCAN had the right sign for 0 of 2 guests that mechanical tests find to strengthen NiAl's boundaries, or for 2 of 2 with the guest left where the cut finds it. No other compound was checked."], "members": [{"member": "Σ5 (210)[001] symmetric tilt boundary", "r²SCAN": -0.21, "PBEsol": -0.19, "RPBE": -0.3}, {"member": "Σ5 (310)[001] symmetric tilt boundary", "r²SCAN": -0.49, "PBEsol": -0.56, "RPBE": -0.51}], "agreement": {"margin": 0.05, "all methods": {"on_each_member's_sign": {"agree": 2, "disagree": 0}, "on_each_pair's_order": {"agree": 1, "disagree": 0}}, "PBEsol against r²SCAN": {"on_each_member's_sign": {"agree": 2, "disagree": 0}, "on_each_pair's_order": {"agree": 1, "disagree": 0}, "mean_difference": -0.025, "mean_absolute_difference_as_percent_of_the_mean_size": 12.9, "mean_absolute_difference_in_changes_between_members_as_percent_of_their_mean_size": 32.1}, "RPBE against r²SCAN": {"on_each_member's_sign": {"agree": 2, "disagree": 0}, "on_each_pair's_order": {"agree": 1, "disagree": 0}, "mean_difference": -0.055, "mean_absolute_difference_as_percent_of_the_mean_size": 15.7, "mean_absolute_difference_in_changes_between_members_as_percent_of_their_mean_size": 25.0}}}]}